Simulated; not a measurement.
{"formula": "Ti10Ge3Sb3", "space_group": "P-62m", "property": "Bader charges", "method": {"name": "r²SCAN, with Bader's analysis of the density", "program": "our DFT code", "known_error": "In our tests on over 100 crystals, our DFT code's and VASP's mean charges of an element differed by 0.01 e in the median, and by about 0.3 e at most, in perchlorates, where our DFT code's match a calculation with all the electrons."}, "notes": ["Sites are numbered by element in the order of the structure's list, and are given only where an element's atoms differ by 0.05 e or more.", "A Bader charge is not an oxidation state: in a salt it's usually smaller, and in an alloy it also counts how the atoms share the space.", "Our own script averages the atoms' charges, and gives any maximum of the density on a bond between two like atoms of a non-metal or metalloid to those atoms.", "Electrons between the atoms, as in an electride, count as an atom's unless the density has a maximum there.", "The values leave out spin–orbit coupling."], "caution": "The crystal's structure or ground state is in some doubt; see the notes after the results.", "values": {"mean_charges_e": {"Ti": 1.04, "Ge": -1.75, "Sb": -1.72}, "charges_of_unlike_sites_e": {"Ti1": 1.13, "Ti2": 0.99, "Ti3": 1.02}, "mean_basin_volumes_Å3": {"Ti": 12.6, "Ge": 23.7, "Sb": 27.2}}, "structure": {"cell": {"a": 7.784, "c": 5.31}, "sites": [["Ti", "3f", 0.2582, 0, 0], ["Ti", "3g", 0.7672, 0, 0.5], ["Ti", "4h", "1/3", "2/3", 0.2384], ["Ge", "3f", 0.6189, 0, 0], ["Sb", "3g", 0.3995, 0, 0.5]], "relaxed_in": "r²SCAN", "starting_structure": "a calculated one from the Alexandria database"}, "ground_state": {"method": "r²SCAN", "program": "our DFT code", "energy_above_hull_meV_per_atom": 59, "magnetic_order": "ferromagnetic", "kind_of_order_is_decided_in_this_method": false}, "notes_on_the_results": {"notes": ["The remaining notes are on the crystal's structure and ground state.", "The magnetic order is undecided, since the lowest states are too close to rank with confidence. DFT often gives a metal weak moments that the real one lacks, so this one's may not be real."]}, "run_times": {"this_property": ["Our DFT code, r²SCAN single point with Bader charges (16 atoms, 490 k-points, spin-polarised): 63 s on 16 vCPUs (AMD EPYC)."]}}